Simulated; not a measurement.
{"formula": "SrCaPb", "space_group": "Pnma", "property": "Bader charges", "method": {"name": "r²SCAN, with Bader's analysis of the density", "program": "our DFT code", "known_error": "In our tests on over 100 crystals, our DFT code's and VASP's mean charges of an element differed by 0.01 e in the median, and by about 0.3 e at most, in perchlorates, where our DFT code's match a calculation with all the electrons."}, "notes": ["A Bader charge is not an oxidation state: in a salt it's usually smaller, and in an alloy it also counts how the atoms share the space.", "Our own script averages the atoms' charges, and gives any maximum of the density on a bond between two like atoms of a non-metal or metalloid to those atoms.", "The values leave out spin–orbit coupling.", "The remaining notes are on the crystal's structure and ground state.", "Without spin–orbit coupling, the gap in r²SCAN of a compound of Pb, Bi or Po can be far wider than the real one, as it is in PbTe and Bi₂Te₃.", "With spin–orbit coupling a gap in r²SCAN is usually too narrow, so it needn't be nearer the real one than the gap without."], "values": {"mean_charges_e": {"Sr": 1.31, "Ca": 1.29, "Pb": -2.61}, "mean_basin_volumes_Å3": {"Sr": 24.3, "Ca": 17.4, "Pb": 65.5}}, "structure": {"cell": {"a": 8.515, "b": 5.21, "c": 9.663}, "sites": [["Sr", "4c", 0.0209, 0.25, 0.1819], ["Ca", "4c", 0.1487, 0.25, 0.5715], ["Pb", "4c", 0.2648, 0.25, 0.8919]], "relaxed_in": "r²SCAN", "starting_structure": "a measured one from the Crystallography Open Database"}, "ground_state": {"method": "r²SCAN", "program": "our DFT code", "energy_above_hull_meV_per_atom": 0, "magnetic_order": "none"}, "run_times": {"this_property": ["Our DFT code, r²SCAN single point with Bader charges (12 atoms, 90 k-points): 35 s on 4 vCPUs (AMD EPYC)."]}}